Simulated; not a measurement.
{"formula": "Eu3Sb4S9", "space_group": "Pnma", "property": "magnetic order and moments", "units": {"net spin moment": "μB per formula unit", "spin moment of Eu": "μB"}, "notes": ["An atom's calculated moment is the spin within a sphere whose radius is about 0.4 of its shortest bond. That isn't what is measured: in an ionic crystal it leaves out part of the ion's spin, a tenth in one test. So no difference from a measured moment is worked out.", "The measured volume is a single paper's, mostly at room temperature, and other papers' can differ from it by 1 or 2%.", "A ground state's magnetic order is among collinear orders.", "A ground state's net spin moment is of the spins alone.", "A ground state's spin moment of Eu is of the spin within an atomic sphere.", "A hybrid's magnetic order is among a few collinear orders from r²SCAN's search.", "The starting structure is a measured one from the Crystallography Open Database, with 64 atoms in the primitive cell.", "Each ground state has the lowest of a few collinear magnetic orders, which needn't be the real crystal's.", "A method without structure_from relaxed the crystal itself. Its time sums all of its runs on this crystal, with any search of magnetic orders. A method with structure_from starts from that ground state, whose runs its time leaves out, and so does one with relaxed_again_from, which then relaxes the crystal by its own method. Runs on elements and free atoms, which many crystals share, are mostly left out too. Machines differ, so like runs' times can differ severalfold. K-points are counted before symmetry."], "notes_on_several_methods": [{"methods": ["LDA", "BLYP", "PBE", "PBEsol", "revPBE", "RPBE", "PBE+D3", "revPBE+D3", "r²SCAN", "r²SCAN+D3", "r²SCAN+rVV10"], "note": "The ground state's runs didn't search the filling of the open d or f shell, so a state of lower energy, perhaps with a gap, may have been missed."}], "caution": "Some of these results are doubtful; see the notes after them.", "calculated": {"the local density approximation": [{"method": "LDA", "program": "our DFT code", "qualified_as": {"magnetic order": "undecided"}, "values": {"magnetic order": "ferromagnetic", "net spin moment": 20.59, "spin moment of Eu": 6.66}, "volume_above_measured_percent": -10.0, "vCPU_hours": 35, "longest_run": "Our DFT code, LDA single point (64 atoms, 84 k-points, spin-polarised): 23 min on 16 vCPUs (Intel Xeon)"}], "GGAs": [{"method": "BLYP", "program": "our DFT code", "qualified_as": {"magnetic order": "undecided"}, "caution": "Some of these results are doubtful; see the notes after them.", "values": {"magnetic order": "ferromagnetic", "net spin moment": 20.5, "spin moment of Eu": 6.75}, "volume_above_measured_percent": 11.4, "vCPU_hours": 66, "longest_run": "Our DFT code, BLYP relaxation (64 atoms, 28 k-points, spin-polarised, 13 steps): 16 min on 16 vCPUs (AMD EPYC)"}, {"method": "PBE", "program": "our DFT code", "qualified_as": {"magnetic order": "undecided"}, "values": {"magnetic order": "ferromagnetic", "net spin moment": 20.58, "spin moment of Eu": 6.73}, "volume_above_measured_percent": 0.7, "vCPU_hours": 29, "longest_run": "Our DFT code, PBE single point (64 atoms, 72 k-points, spin-polarised): 5.3 min on 16 vCPUs (AMD EPYC)"}, {"method": "PBEsol", "program": "our DFT code", "qualified_as": {"magnetic order": "undecided"}, "values": {"magnetic order": "ferromagnetic", "net spin moment": 20.6, "spin moment of Eu": 6.69}, "volume_above_measured_percent": -6.9, "vCPU_hours": 36, "longest_run": "Our DFT code, PBEsol single point (64 atoms, 84 k-points, spin-polarised): 7.5 min on 16 vCPUs (AMD EPYC)"}, {"method": "revPBE", "program": "our DFT code", "qualified_as": {"magnetic order": "undecided"}, "caution": "Some of these results are doubtful; see the notes after them.", "values": {"magnetic order": "ferromagnetic", "net spin moment": 20.65, "spin moment of Eu": 6.76}, "volume_above_measured_percent": 6.9, "vCPU_hours": 27, "longest_run": "Our DFT code, revPBE relaxation (64 atoms, 28 k-points, spin-polarised, 9 steps): 10 min on 16 vCPUs (Intel Xeon)"}, {"method": "RPBE", "program": "our DFT code", "qualified_as": {"magnetic order": "undecided"}, "caution": "Some of these results are doubtful; see the notes after them.", "values": {"magnetic order": "ferromagnetic", "net spin moment": 20.65, "spin moment of Eu": 6.77}, "volume_above_measured_percent": 9.1, "vCPU_hours": 28, "longest_run": "Our DFT code, RPBE relaxation (64 atoms, 28 k-points, spin-polarised, 11 steps): 7.9 min on 16 vCPUs (Intel Xeon)"}], "GGAs with dispersion forces": [{"method": "PBE+D3", "program": "our DFT code", "qualified_as": {"magnetic order": "undecided"}, "values": {"magnetic order": "ferromagnetic", "net spin moment": 20.61, "spin moment of Eu": 6.7}, "volume_above_measured_percent": -6.1, "vCPU_hours": 34, "longest_run": "Our DFT code, PBE+D3 single point (64 atoms, 84 k-points, spin-polarised): 5.5 min on 16 vCPUs (Intel Xeon)"}, {"method": "revPBE+D3", "program": "our DFT code", "qualified_as": {"magnetic order": "undecided"}, "values": {"magnetic order": "ferromagnetic", "net spin moment": 20.63, "spin moment of Eu": 6.7}, "volume_above_measured_percent": -8.2, "vCPU_hours": 29, "longest_run": "Our DFT code, revPBE+D3 single point with band energies (64 atoms, 84 k-points, bands at 54 k-points, spin-polarised): 7.5 min on 16 vCPUs (Intel Xeon)"}], "meta-GGAs": [{"method": "r²SCAN", "program": "our DFT code", "qualified_as": {"magnetic order": "undecided"}, "values": {"magnetic order": "ferromagnetic", "net spin moment": 20.81, "spin moment of Eu": 6.81}, "volume_above_measured_percent": -0.6, "vCPU_hours": 555, "longest_run": "Our DFT code, r²SCAN single point, with its SCF unconverged (64 atoms, 24 k-points, spin-polarised, light settings): 4.3 h on 32 vCPUs (AMD EPYC)"}, {"method": "r²SCAN+D3", "program": "our DFT code", "qualified_as": {"magnetic order": "undecided"}, "values": {"magnetic order": "ferromagnetic", "net spin moment": 20.7, "spin moment of Eu": 6.78}, "volume_above_measured_percent": -3.5, "vCPU_hours": 2453, "longest_run": "Our DFT code, r²SCAN+D3 single point (64 atoms, 28 k-points, spin-polarised, light settings): 6.5 h on 32 vCPUs (Intel Xeon)"}, {"method": "r²SCAN+rVV10", "program": "our DFT code", "qualified_as": {"magnetic order": "undecided"}, "values": {"magnetic order": "ferromagnetic", "net spin moment": 20.69, "spin moment of Eu": 6.78}, "volume_above_measured_percent": -3.2, "vCPU_hours": 3578, "longest_run": "Our DFT code, r²SCAN+rVV10 relaxation (64 atoms, 28 k-points, spin-polarised, 14 steps): 5.4 h on 32 vCPUs (AMD EPYC)"}], "hybrid functionals": [{"method": "B3LYP", "program": "our DFT code", "qualified_as": {"magnetic order": "undecided"}, "caution": "Some of these results are doubtful; see the notes after them.", "values": {"magnetic order": "ferromagnetic", "net spin moment": 21.0, "spin moment of Eu": 6.92}, "volume_above_measured_percent": 9.8, "vCPU_hours": 1861, "longest_run": "Our DFT code, r²SCAN single point, with its SCF unconverged (64 atoms, 72 k-points, spin-polarised): 5.2 h on 16 vCPUs (Intel Xeon)"}, {"method": "HSE06", "program": "our DFT code", "qualified_as": {"magnetic order": "undecided"}, "values": {"magnetic order": "ferromagnetic", "net spin moment": 21.0, "spin moment of Eu": 6.91}, "volume_above_measured_percent": 0.9, "vCPU_hours": 1789, "longest_run": "Our DFT code, r²SCAN single point, with its SCF unconverged (64 atoms, 72 k-points, spin-polarised): 5.2 h on 16 vCPUs (Intel Xeon)"}, {"method": "HSE06+D3", "program": "our DFT code", "qualified_as": {"magnetic order": "undecided"}, "values": {"magnetic order": "ferromagnetic", "net spin moment": 21.0, "spin moment of Eu": 6.89}, "volume_above_measured_percent": -7.0, "vCPU_hours": 4908, "longest_run": "Our DFT code, r²SCAN+rVV10 single point, with its SCF unconverged (64 atoms, 72 k-points, spin-polarised): 15 h on 32 vCPUs (AMD EPYC)"}, {"method": "HSEsol", "program": "our DFT code", "qualified_as": {"magnetic order": "undecided"}, "values": {"magnetic order": "ferromagnetic", "net spin moment": 21.0, "spin moment of Eu": 6.89}, "volume_above_measured_percent": -4.1, "vCPU_hours": 2581, "longest_run": "Our DFT code, r²SCAN single point, with its SCF unconverged (64 atoms, 72 k-points, spin-polarised): 5.2 h on 16 vCPUs (Intel Xeon)"}, {"method": "PBE0", "program": "our DFT code", "qualified_as": {"magnetic order": "undecided"}, "values": {"magnetic order": "ferromagnetic", "net spin moment": 21.0, "spin moment of Eu": 6.91}, "volume_above_measured_percent": 0.9, "vCPU_hours": 1789, "longest_run": "Our DFT code, r²SCAN single point, with its SCF unconverged (64 atoms, 72 k-points, spin-polarised): 5.2 h on 16 vCPUs (Intel Xeon)"}, {"method": "r²SCAN0", "program": "our DFT code", "qualified_as": {"magnetic order": "undecided"}, "values": {"magnetic order": "ferromagnetic", "net spin moment": 21.0, "spin moment of Eu": 6.93}, "volume_above_measured_percent": 0.2, "vCPU_hours": 1777, "longest_run": "Our DFT code, r²SCAN single point, with its SCF unconverged (64 atoms, 72 k-points, spin-polarised): 5.2 h on 16 vCPUs (Intel Xeon)"}, {"method": "r²SCANh", "program": "our DFT code", "qualified_as": {"magnetic order": "undecided"}, "values": {"magnetic order": "ferromagnetic", "net spin moment": 21.0, "spin moment of Eu": 6.89}, "volume_above_measured_percent": 0.0, "vCPU_hours": 1915, "longest_run": "Our DFT code, r²SCAN single point, with its SCF unconverged (64 atoms, 72 k-points, spin-polarised): 5.2 h on 16 vCPUs (Intel Xeon)"}]}, "without_a_value": [{"methods": ["r²SCAN+D4 in our DFT code", "AM05 in VASP", "BEEF-vdW in VASP", "vdW-DF2 in VASP", "rev-vdW-DF2 in VASP", "optB86b-vdW in VASP", "optB88-vdW in VASP", "vdW-DF-cx in VASP", "vdW-DF3-opt2 in VASP", "rVV10 in VASP", "LAK in VASP", "PBEsol in VASP", "r²SCAN in VASP", "r²SCAN in ABINIT", "PBE in VASP"], "why": "It gave no result. It was stopped before it finished."}, {"methods": ["SCAN in VASP"], "why": "Our set-up doesn't run it."}, {"methods": ["revTPSS in VASP"], "why": "Our set-up doesn't run it."}, {"methods": ["MS2 in VASP"], "why": "Our set-up doesn't run it."}, {"methods": ["r²SCAN-L in VASP"], "why": "Our set-up doesn't run it."}, {"methods": ["OFR2 in VASP"], "why": "Our set-up doesn't run it."}, {"methods": ["linear response for U and V", "linear response for U and V in r²SCAN"], "why": "Our set-up doesn't run it: Linear response is set up here to give a U to the d shells of Sc to Cu, Y to Ag and Hf to Au, and this crystal has none of those."}], "notes_on_the_results": {"notes_on_several_methods": [{"methods": ["BLYP", "revPBE", "RPBE", "B3LYP"], "note": "Its relaxation moved far from the starting structure, so its bonding may differ from the real crystal's."}]}}